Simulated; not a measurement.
{"material": "Pb on InGaP₂(001)", "family": "semiconductors under one contact", "design": {"semiconductor": "InGaP2", "face": "(001)", "contact": "Pb"}, "name": "Pb on InGaP₂(001)", "semiconductor": "InGaP2", "semiconductor_face": "(001)", "contact": "Pb", "contact_structure": "fcc", "contact_space_group": "Fm-3m", "spin": "none, so any magnetic order is left out", "terminating_element": null, "segregated_element": null, "method": "Periodic cells of alternating semiconductor and contact, each with two interfaces and its own orientation of the contact, which takes the strain. The learned potential PET-MAD chose each cell's endings and arrangement. Our DFT code then relaxed all but the semiconductor's middle in r²SCAN (PAW, 480 eV). A barrier joins r²SCAN's Fermi level to the bulk's HSE06 band edges through the electrostatic potential in that middle, with spin–orbit coupling in the valence edge. It and the interface energy are means of the cell's two interfaces. The interface energy is against the bulk semiconductor and the strained contact, whose strain energy is the learned potential's, at the chemical potentials given, which are in the middle of any range that is left free, and against the pure element for any added atoms. That with no reservoir has each cell at the potentials that favour it least, of those that the two crystals allow with the difference between the two mixed elements held as given. A relaxation has settled once its forces are under 0.12 eV/Å and the next step promises under 0.03 eV, or once they are under 0.35 eV/Å and two steps have gained under 0.03 eV.", "check_against_measurements": {"summary": "The calculated electron barriers were compared with 84 published values, for cleanly laid metals and a few silicides on 16 semiconductors, and their difference between two semiconductors under one contact was 0.42 eV off (root mean square), or 0.38 eV without two partly finished cases. Diamond, SiC, GaN and ZnO were then set aside, as their barriers had been 0.6 to 1.2 eV off in separate checks of changing the contact, and on the other eleven it was 0.30 eV off, against 0.58 eV for predicting none, with barriers that were 0.16 eV too low on average, and nearly 0.4 eV on ZnS, ZnTe and CdTe. The difference between two contacts on one III–V crystal was worse than predicting none, and so was that between two nitrides or other such compounds on Si or Ge. On Ge, counting a later comparison, six of the seven contacts that were calculated under 0.35 eV measure 0.49 to 0.60. The ordered alloys, InAs, GaSb, AlSb, AlP, BP, BAs, BeTe, CdSe, the polar faces of CdS, compound contacts on any of these but Si and Ge, hole barriers, interface energies and the effect of changing the face are unchecked.", "properties": {"electron barrier": {"bar": "missed, with an error in a change of 0.42 eV, against a bar of 0.40 and 1.50 for predicting no change, once two partly finished cases are counted", "least_change_taken_as_resolved": "0.45 eV"}}, "failed": {"a barrier's change between two contacts on one III–V crystal": "an error in a change of 0.22 eV, against a bar of 0.40 and 0.17 for predicting no change", "a barrier's change between two nitrides or other such compounds on Si or Ge": "an error in a change of 0.36 eV, against a bar of 0.40 and 0.26 for predicting no change"}}, "notes": ["with one cell, the barrier is that of the arrangement found, and another search could give a different one", "every interface is clean and at 0 K; the search lets the outer 3 to 4 Å of each crystal mix, which for a reactive metal can take up most or all of the contact, as that may be only 11 Å thick", "the search is short and can miss the lowest arrangement, and the barriers have no image lowering or band bending", "the k-mesh is shifted to leave out the zone's centre, so states at a band's very edge aren't sampled; a negative barrier means that the Fermi level lies in the band, and its size is rough", "VASP supplied the band edges' small steps from the k-mesh to the true extrema, and the spin–orbit shift", "the two mixed elements' chemical potentials differ as the energies of formation of InP and GaP do, or as nearly as the contact allows", "InGaP₂ is an ordered crystal, which stands for the alloy with equal parts"], "caution": "Some of these results are doubtful; see the notes after them.", "electron_barrier_eV": 1.25, "hole_barrier_eV": 0.48, "hse06_band_gap_eV": 1.73, "interface_energy_J_per_m2": 0.58, "interface_energy_with_no_reservoir_J_per_m2": 0.76, "values_are": "means over the cells", "cells_without_a_result": 0, "barrier_standard_error_eV": 0.14, "barrier_standard_error_is": "from the 0.14 eV by which such a contact's cells usually scatter", "chemical_potentials_against_the_elements_eV": {"In": -0.35, "Ga": -0.64, "P": -0.35, "Pb": 0.0}, "cells": [{"contact_face": "(100)", "contact_strains_percent": [1.3, 1.3], "area_angstrom2": 64.1, "formula": "Ga16In16P36Pb30", "electron_barrier_eV": 1.25, "hole_barrier_eV": 0.48, "interface_energy_J_per_m2": 0.58, "k_mesh": [4, 4, 1], "largest_force_eV_per_angstrom": 0.076, "relaxation_settled": true, "thickest_mixed_layer_angstrom": 0.0, "contact_atoms": 30, "contact_atoms_over_3.6_angstrom_from_the_semiconductors": 22, "structure_from_the_learned_potential": {"lattice_angstrom": [[8.004, 0.0, 0.0], [0.0, 8.004, 0.0], [2.015, -2.023, 40.6]], "species": ["Pb", "Pb", "Pb", "Pb", "Pb", "Pb", "Pb", "Pb", "Pb", "Pb", "P", "P", "P", "P", "In", "In", "In", "In", "P", "P", "P", "P", "Ga", "Ga", "Ga", "Ga", "P", "P", "P", "P", "In", "In", "In", "In", "P", "P", "P", "P", "Ga", "Ga", "Ga", "Ga", "P", "P", "P", "P", "In", "In", "In", "In", "P", "P", "P", "P", "Ga", "Ga", "Ga", "Ga", "P", "P", "P", "P", "In", "In", "In", "In", "P", "P", "P", "P", "Ga", "Ga", "Ga", "Ga", "P", "P", "P", "P", "Pb", "Pb", "Pb", "Pb", "Pb", "Pb", "Pb", "Pb", "Pb", "Pb", "Pb", "Pb", "Pb", "Pb", "Pb", "Pb", "Pb", "Pb", "Pb", "Pb"], "cartesian_positions_angstrom": [[2.012, 6.02, -16.69], [5.216, 7.582, -16.694], [6.799, 4.456, -16.695], [3.522, 2.842, -16.608], [0.487, 1.204, -16.609], [6.009, 2.016, -14.502], [4.022, 4.436, -13.214], [7.996, 7.595, -13.214], [4.032, 7.66, -13.193], [7.986, 4.37, -13.19], [2.017, 4.024, -11.47], [1.995, 7.992, -11.466], [6.02, 7.941, -11.418], [5.994, 4.078, -11.419], [6.004, 2.009, -9.947], [2.001, 2.008, -9.932], [2.001, 6.007, -9.88], [6.002, 6.009, -9.795], [4.004, 2.005, -8.36], [-0.002, 2.01, -8.359], [3.979, 6.009, -8.292], [0.022, 6.007, -8.293], [0.006, 0.02, -7.024], [0.005, 3.995, -7.02], [4.002, 8.023, -7.021], [4.001, 3.994, -7.023], [6.006, 0.004, -5.714], [6.005, 3.997, -5.714], [2.004, 8.012, -5.71], [2.004, 3.994, -5.71], [6.003, 6.003, -4.164], [6.003, 2.001, -4.164], [2.001, 6.003, -4.164], [2.001, 2.001, -4.164], [8.004, 6.003, -2.616], [0.0, 2.001, -2.616], [4.002, 6.003, -2.616], [4.002, 2.001, -2.616], [0.0, 0.0, -1.308], [0.0, 4.002, -1.308], [4.002, 8.004, -1.308], [4.002, 4.002, -1.308], [6.003, 0.0, 0.0], [6.003, 4.002, 0.0], [2.001, 8.004, 0.0], [2.001, 4.002, 0.0], [6.003, 6.003, 1.549], [6.003, 2.001, 1.549], [2.001, 6.003, 1.549], [2.001, 2.001, 1.549], [8.004, 6.003, 3.098], [0.0, 2.001, 3.098], [4.002, 6.003, 3.098], [4.002, 2.001, 3.098], [0.0, 0.0, 4.406], [0.0, 4.002, 4.406], [4.002, 8.004, 4.406], [4.002, 4.002, 4.406], [5.996, -0.007, 5.706], [5.998, 3.998, 5.711], [2.009, 7.999, 5.706], [2.007, 3.996, 5.711], [2.014, 6.002, 7.265], [5.987, 1.993, 7.264], [5.986, 6.002, 7.269], [2.015, 1.992, 7.268], [8.003, 6.009, 8.783], [8.002, 1.976, 8.782], [3.997, 5.994, 8.848], [4.004, 1.991, 8.846], [0.002, 3.991, 10.05], [0.002, 7.994, 10.114], [4.001, 3.991, 10.179], [4.002, 7.994, 10.176], [6.065, 3.997, 11.418], [1.939, 3.979, 11.422], [1.98, -0.006, 11.467], [6.026, 7.982, 11.463], [6.418, 5.976, 13.221], [1.64, 5.965, 13.208], [6.36, 2.007, 13.205], [1.584, 1.996, 13.225], [4.002, 3.992, 14.526], [4.845, 6.477, 16.636], [3.201, 1.512, 16.637], [6.442, 3.205, 16.724], [1.58, 4.791, 16.726], [0.013, -0.015, 16.725], [7.135, 5.636, 19.018], [4.016, 3.999, 18.957], [0.903, 2.346, 19.005], [5.645, 0.855, 19.019], [2.397, 7.138, 19.017], [4.883, 6.38, 21.615], [1.668, 4.89, 21.617], [6.375, 3.114, 21.612], [3.157, 1.624, 21.611], [0.017, -0.001, 21.674]]}, "structure_relaxed_in_r2scan": {"lattice_angstrom": [[8.004, 0.0, 0.0], [0.0, 8.004, 0.0], [2.013, -2.019, 40.486]], "species": ["Pb", "Pb", "Pb", "Pb", "Pb", "Pb", "Pb", "Pb", "Pb", "Pb", "P", "P", "P", "P", "In", "In", "In", "In", "P", "P", "P", "P", "Ga", "Ga", "Ga", "Ga", "P", "P", "P", "P", "In", "In", "In", "In", "P", "P", "P", "P", "Ga", "Ga", "Ga", "Ga", "P", "P", "P", "P", "In", "In", "In", "In", "P", "P", "P", "P", "Ga", "Ga", "Ga", "Ga", "P", "P", "P", "P", "In", "In", "In", "In", "P", "P", "P", "P", "Ga", "Ga", "Ga", "Ga", "P", "P", "P", "P", "Pb", "Pb", "Pb", "Pb", "Pb", "Pb", "Pb", "Pb", "Pb", "Pb", "Pb", "Pb", "Pb", "Pb", "Pb", "Pb", "Pb", "Pb", "Pb", "Pb"], "cartesian_positions_angstrom": [[2.01, 6.019, -16.648], [5.292, 7.556, -16.763], [6.72, 4.476, -16.76], [3.532, 2.892, -16.729], [0.478, 1.141, -16.732], [6.008, 2.014, -14.485], [4.043, 4.379, -13.214], [7.969, 7.645, -13.215], [4.002, 7.693, -13.196], [8.011, 4.33, -13.195], [2.033, 3.994, -11.472], [1.976, 8.018, -11.472], [5.994, 7.938, -11.414], [6.018, 4.075, -11.415], [6.004, 2.005, -9.95], [2.002, 2.004, -9.914], [2.003, 6.006, -9.926], [6.005, 6.006, -9.798], [4.01, 2.002, -8.362], [-0.006, 2.004, -8.362], [3.972, 6.006, -8.315], [0.033, 6.005, -8.315], [0.009, 0.012, -7.028], [0.005, 3.994, -7.027], [4.0, 8.016, -7.027], [3.996, 3.994, -7.028], [6.006, 0.002, -5.72], [6.003, 4.001, -5.72], [2.003, 8.012, -5.712], [2.001, 3.995, -5.712], [6.003, 6.003, -4.164], [6.003, 2.001, -4.164], [2.001, 6.003, -4.164], [2.001, 2.001, -4.164], [8.004, 6.003, -2.616], [0.0, 2.001, -2.616], [4.002, 6.003, -2.616], [4.002, 2.001, -2.616], [0.0, 0.0, -1.308], [0.0, 4.002, -1.308], [4.002, 8.004, -1.308], [4.002, 4.002, -1.308], [6.003, 0.0, 0.0], [6.003, 4.002, 0.0], [2.001, 8.004, 0.0], [2.001, 4.002, 0.0], [6.003, 6.003, 1.549], [6.003, 2.001, 1.549], [2.001, 6.003, 1.549], [2.001, 2.001, 1.549], [8.004, 6.003, 3.098], [0.0, 2.001, 3.098], [4.002, 6.003, 3.098], [4.002, 2.001, 3.098], [0.0, 0.0, 4.406], [0.0, 4.002, 4.406], [4.002, 8.004, 4.406], [4.002, 4.002, 4.406], [5.995, -0.002, 5.714], [6.0, 4.001, 5.722], [2.009, 8.0, 5.714], [2.004, 3.998, 5.722], [2.015, 6.003, 7.271], [5.987, 1.994, 7.271], [5.988, 6.006, 7.272], [2.015, 1.99, 7.272], [8.004, 6.018, 8.796], [8.003, 1.973, 8.797], [4.001, 5.996, 8.854], [4.001, 1.995, 8.855], [-0.001, 3.995, 10.053], [-0.0, 7.997, 10.146], [4.001, 3.996, 10.182], [4.001, 7.997, 10.173], [6.065, 3.988, 11.42], [1.937, 4.0, 11.42], [1.996, 0.009, 11.476], [6.007, 7.977, 11.476], [6.372, 5.961, 13.238], [1.676, 5.988, 13.224], [6.332, 1.998, 13.222], [1.636, 2.025, 13.236], [4.009, 3.99, 14.535], [4.9, 6.465, 16.787], [3.143, 1.528, 16.796], [6.466, 3.281, 16.817], [1.562, 4.71, 16.822], [0.015, -0.013, 16.709], [7.178, 5.675, 19.04], [4.018, 3.997, 19.005], [0.851, 2.308, 19.036], [5.657, 0.856, 18.979], [2.384, 7.132, 18.979], [4.885, 6.365, 21.576], [1.704, 4.837, 21.515], [6.334, 3.154, 21.514], [3.152, 1.639, 21.579], [0.018, -0.004, 21.558]]}}], "notes_on_the_results": {"notes": ["in cell 1 the two interfaces together are rich in the semiconductor's anions, as the search could choose among a face's endings and add atoms; a real contact with fewer to draw on could have another barrier", "the search could add or remove atoms at the chemical potentials given, as if from a reservoir, and the interface energy includes what that gained; had the two crystals been their only source, with pure elements left over or the alloy's proportions shifted, the same cells would give 0.76 J/m², or less if those elements reacted in turn", "along (001) this ordered alloy is a stack of pure planes, and the search tried only three of each face's four endings, so which parent compound's layer meets the contact, and a surplus of up to a plane, may come from that limit or from only a slight preference"]}, "run_times": ["structure search with the learned potential PET-MAD (98 atoms): 538 s on 16 vCPUs (AMD EPYC).", "r²SCAN relaxation in our DFT code (98 atoms): 116 s on 16 vCPUs (Intel Xeon).", "r²SCAN single point in our DFT code (98 atoms): 384 s on 16 vCPUs (AMD EPYC)."]}